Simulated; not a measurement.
{"formula": "YCo3C", "space_group": "Pm-3m", "property": "magnetic ground state among collinear orders", "method": {"name": "r²SCAN", "program": "dft", "known_error": "On metals of V to Ni other than oxides and halides in our tests, it told rightly whether a magnet has a net moment or is an antiferromagnet in 82 of 96, made strong magnets' net moments 14% too large on average, and gave moments to 13 of 22 that have no magnetic order. Its competing phases and elements may have used any of our builds. Put on one zero, their energies agreed within 0.13 meV per atom in nine of ten, but about one magnetic run in fifty ended in another state."}, "notes": ["The moments are spins alone, and a site's is that within a sphere whose radius is about 0.4 of its atom's shortest bond.", "The polarisation is averaged over about 0.1 eV.", "Moments that are too large can reverse the polarisation's sign, as they do in iron.", "r²SCAN puts the magnetic metals Cr, Fe and Co too low in energy beside many of their compounds, so one that has been made can seem unstable, most of all where that element is among its competing phases.", "In our tests r²SCAN made most magnetic metals' net moments too large, a few by over half. A weak moment can be several times too large, and even a large one may not be real."], "caution": "Some of these results are doubtful; see the notes after them.", "values": {"magnetic_order": "ferromagnetic", "kind_of_order_is_decided_in_this_method": true, "net_moment_μB_per_formula_unit": 3.64, "magnetisation_T": 0.69, "site_moments_μB": {"Y": -0.22, "Co": 1.4, "C": 0.08}, "spin_polarisation_at_fermi_level_percent": 23, "list_of_orders": [{"order": "parallel spins", "energy_meV_per_magnetic_atom": 0}, {"order": "spins opposed in 1/3 of the Co–Co pairs at 2.80 Å and 1/3 of the bridged Co–Co pairs at 3.95 Å", "energy_meV_per_magnetic_atom": 50}, {"order": "spins opposed in 1/4 of the Co–Co pairs at 2.80 Å and half of the bridged Co–Co pairs at 3.95 Å", "energy_meV_per_magnetic_atom": 51}]}, "structure": {"cell": {"a": 3.953}, "sites": [["Y", "1a", 0, 0, 0], ["Co", "3c", 0, 0.5, 0.5], ["C", "1b", 0.5, 0.5, 0.5]], "relaxed_in": "r²SCAN", "starting_structure": "a calculated one from the Alexandria database"}, "ground_state": {"method": "r²SCAN", "program": "dft", "energy_above_hull_meV_per_atom": 192}, "notes_on_the_results": {"notes": ["By their coarse meshes of k-points, the list's energies can be several meV off.", "This is the lowest state found from seven collinear starts. The list's distances and energies, per Co, are from rougher runs with fewer k-points, on the structure relaxed from parallel spins. With the two compared states relaxed and with the full k-points, the best other state (spins opposed in half of the Co–Co pairs at 2.80 Å and all of bridged Co–Co at 3.95 Å) lies 42 meV per Co higher. The list leaves out further states, from +57 up.", "The best other state, which lay at +62 meV per Co in the rougher runs, has relaxed into a structure that differs from the ground state's by a strain of up to 3.8%. A start with parallel spins that is relaxed from there reaches no clearly lower form."]}}